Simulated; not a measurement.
{"formula": "MgZn2O3", "space_group": "Imm2", "property": "band gap", "method": {"name": "HSE06, without phonons or spin–orbit coupling, but for the values that name the coupling", "program": "dft", "known_error": "In our tests on 31 oxides and halides of Zn, Cd, Ga, In, Ge, Sn or Sb, HSE06's gap was nearly always narrower than the measured one, by 0.55 eV on average."}, "structure": {"cell": {"a": 3.231, "b": 9.661, "c": 4.536}, "sites": [["Mg", "2a", 0, 0, 0], ["Zn", "4d", 0, 0.3334, 0.0038], ["O", "2b", 0, 0.5, 0.2558], ["O", "4d", 0, 0.1656, 0.252]], "relaxed_in": "r²SCAN", "starting_structure": "a calculated one from the Alexandria database"}, "values": {"band_gap_eV": 3.21, "gap_type": "direct", "valence_top_at": "Γ", "conduction_bottom_at": "Γ", "least_direct_gap_eV": 3.21, "band_gap_with_spin_orbit_eV": 3.2}, "measured": ["Measured on MgZn2O3 (alloy, P63mc): band gap 3.99 eV (film, optical transmission)."], "ground_state": {"method": "r²SCAN", "program": "dft", "energy_above_hull_meV_per_atom": 47, "band_gap_eV": 1.99, "magnetic_order": "none"}, "notes_on_the_results": {"notes": ["The gap with spin–orbit coupling is HSE06's, less the 0.01 eV that the coupling takes from the gap in r²SCAN on this structure."]}, "run_times": {"this_property": ["HSE06 single point with band energies (6 atoms, 135 k-points, bands at 1 k-point): 14 s on 16 vCPUs (AMD EPYC).", "r²SCAN+SOC single point with band energies (6 atoms, 128 k-points, with a search for the band edges): 13 s on 16 vCPUs (AMD EPYC).", "Together these used 7.2 vCPU-minutes.", "Of these, the runs added for a study of the band edges with spin–orbit coupling used 3.5 vCPU-minutes."]}}